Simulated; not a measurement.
{"material": "amorphous As₃₅Se₆₅", "family": "selector and phase-change alloys", "design": {"base": "As", "second": "Se", "second_percent": 65, "third": null, "third_percent": 0, "fourth": null, "fourth_percent": 0}, "nominal_atomic_percent": {"As": 35.0, "Se": 65.0}, "method": "A learned potential (a NEP) cooled 6 melts of about 99 atoms (starting temperature 1200 K) at 0.7 K/ps, under 0.3 GPa, and another, PET-MAD, annealed them. r²SCAN+rVV10 then relaxed each glass's atoms and volume at 0 K. The melts were cooled under a load, which was chosen to bring six trial glasses near their measured densities. So fast a quench leaves more disorder than a real glass has, and the composition may really crystallise or unmix. VASP then calculated the cells in r²SCAN+rVV10 at one k-point, without spin. A cell counts as relaxed if no force is over 0.15 eV/Å. A learned potential proposes how the ions follow a strain or a field, and directions in which it slides are pinned. That can leave one cell's modulus a fifth too high. The moduli are Voigt's averages, an upper bound. Neighbours are counted within 0.4 Å of the sum of their covalent radii but not across four-membered rings, and their means are over the atoms. The mean bond length averages each kind of bond's median. The formation energy is from the elements' crystals and molecules, whose runs had their own cutoff and k-meshes, with no correction. The electrons' responses are plain r²SCAN's. The spectrum is of independent electrons on a finer mesh, with the empty bands raised by HSE06's shift. Tauc's line is fitted where α is 100,000 to 400,000 per cm. The index is at 1550 nm, from that spectrum alone. The index leaves out the defects' absorption, below the Tauc gap or under 0.25 eV in r²SCAN. A nearly gapless cell's index can be a fifth from the others'.", "check_against_measurements": {"summary": "Against measurements on chalcogenide films and glasses, this method's mean error, and its root-mean-square error in a change, were: density 3% low and 4% (32 cases, and 1 with no value); Young's modulus 14% low and 20% (32 cases); index 7% high and 11% (18 cases); dielectric constant κ 4% high and 24% (8 cases, and 2 with no value); Tauc gap 22% low and 29% (27 cases). Over amorphous materials of all sorts, they were 1% high and 2% for 50 bond lengths, and 1% high and 13% for 53 coordination numbers. Between like materials the Tauc gap did no better than predicting no change. There were too few cases to judge dielectric constant κ. No formation energy or thermal conductivity was compared.", "properties": {"density": {"bar": "met", "least_change_taken_as_resolved": "10%"}, "Young's modulus": {"bar": "missed, with an error in a change of 20%, against a bar of 13% and 44% for predicting no change", "least_change_taken_as_resolved": "22%"}, "refractive index": {"bar": "missed, with an error in a change of 11%, against a bar of 3.5% and 22% for predicting no change", "least_change_taken_as_resolved": "13%"}, "mean bond length": {"bar": "missed, with an error in a change of 2.7% among films, against a bar of 2% and 22% for predicting no change", "least_change_taken_as_resolved": "4%"}, "mean coordination number": {"bar": "missed, with an error in a change of 13% (15% among films), against a bar of 10% and 69% for predicting no change", "least_change_taken_as_resolved": "17%"}}, "failed": {"Tauc gap, between like materials": "an error in a change of 29%, against a bar of 9% and 24% for predicting no change"}}, "remarks": ["Tauc's line is fitted to the cells' mean r²SCAN spectrum of independent electrons, raised by that much, where α is 100,000 to 400,000 cm⁻¹."], "density_g_per_cm3": {"mean": 4.416, "standard_error": 0.018, "cells": 6}, "youngs_modulus_gpa": {"mean": 15.192, "standard_error": 0.791, "cells": 6}, "refractive_index": {"mean": 2.835, "standard_error": 0.031, "cells": 4}, "static_dielectric_constant": {"mean": 10.781, "standard_error": 1.397, "cells": 2}, "tauc_gap_ev": {"mean": 1.575, "standard_error": 0.053, "cells": 4}, "mean_coordination": {"mean": 2.356, "standard_error": 0.007, "cells": 6}, "mean_bond_length_angstrom": {"mean": 2.42, "standard_error": 0.001, "cells": 6}, "formation_energy_ev_per_atom": {"mean": -0.028, "standard_error": 0.002, "cells": 6}, "reuss_lower_bound_on_youngs_modulus_gpa": 12.888, "neighbours": {"As": {"As": {"number": 0.029, "median_distance_angstrom": 2.53}, "Se": {"number": 2.995, "median_distance_angstrom": 2.428}}, "Se": {"As": {"number": 1.61, "median_distance_angstrom": 2.428}, "Se": {"number": 0.388, "median_distance_angstrom": 2.355}}}, "spectrum": {"note": "Near and below the gap it includes the defect states that so fast a quench leaves.", "photon_energy_ev": [0.6, 1.1, 1.6, 2.1, 2.6, 3.1, 3.6, 4.1, 4.6], "epsilon_2": [5.269, 0.967, 0.445, 1.956, 5.303, 8.015, 9.615, 10.032, 9.81]}, "notes_on_the_results": {"remarks": ["Cell 1 gave no response to a field. Its gap in r²SCAN is under 0.25 eV, which is too narrow for a finite field.", "Cell 3 gave no response to a field. Its gap in r²SCAN is under 0.25 eV, which is too narrow for a finite field.", "HSE06's highest filled and lowest empty levels at Γ, which may be a defect's, lie 0.24, 1.48, 0.34, 2.00 eV apart in the cells. It puts the six levels on each side of the gap 0.50 eV further apart, on average, than r²SCAN does.", "The cells' own indices are 2.860, 2.892, 2.840, 2.746, and those cells' mean density is 4.412 g/cm³."]}, "run_times": ["melt and quench on a learned NEP in LAMMPS, and an anneal on PET-MAD-S 1.6, 6 runs (97 to 102 atoms): 726 to 1,406 s each on 4 vCPUs (AMD EPYC, Intel Xeon).", "r²SCAN+rVV10 relaxation in VASP, 6 runs (97 to 102 atoms): 519 to 3,301 s each on 16 vCPUs (AMD EPYC, Intel Xeon).", "r²SCAN response to a field in VASP, with no result, 2 runs: 69 to 143 s each on 16 vCPUs (AMD EPYC).", "r²SCAN+rVV10 elastic constants in VASP, 6 runs (97 to 102 atoms): 604 to 1,241 s each on 16 vCPUs (AMD EPYC, Intel Xeon).", "HSE06 levels in VASP, 4 runs (97 to 102 atoms): 183 to 275 s each on 16 vCPUs (AMD EPYC, Intel Xeon).", "r²SCAN optical spectrum in VASP, 4 runs (97 to 102 atoms): 538 to 1,043 s each on 16 vCPUs (AMD EPYC, Intel Xeon).", "r²SCAN response to a field in VASP, 2 runs (98 atoms): 1,313 to 2,313 s each on 16 vCPUs (AMD EPYC, Intel Xeon).", "r²SCAN+rVV10 force constants in VASP, 2 runs (98 atoms): 422 to 572 s each on 16 vCPUs (AMD EPYC, Intel Xeon)."]}